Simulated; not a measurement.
{"formula": "Sr2In3Sn2", "space_group": "C2/m", "property": "orbital make-up of the electronic states", "method": {"name": "r²SCAN, with Löwdin's projections of the states", "program": "our DFT code", "known_error": "In our tests on 61 crystals, our DFT code and VASP agreed within 0.05 eV on a centre and 1 point on a share nine times in ten, but another choice of orbitals often changes a share by 10 to 60% of itself, and typically moves a centre by 0.1 eV, or by 0.3 for an early metal's d and 0.7 for a metal's p."}, "notes": ["Our DFT code projects the states on free atoms' orbitals, made orthogonal by Löwdin's method, and our own script averages over energy, so counts and shares are approximate.", "A shell's centre is the mean energy of the middle 80% of its filled states, over all its element's atoms, and its marks are the means around their 10% and 90% points. Its count includes its share of the bonds, so a formally empty shell has one too.", "Energies are from the Fermi level, and states are counted down to −17 eV. A shell may have gaps between its marks, so its centre is a mean and needn't be a level. Weight in a distant band can pull a mark far out, and the centre too.", "Densities of states are of both spins, and are converged to about 5%, except beside narrow peaks and in dips. Those at the Fermi level are averaged over about 0.1 eV, so beside a steep edge they take in its tail.", "The rest of the states lies in shells that aren't named, such as most elements' outer s, or in no orbital, as between the atoms. Most metals' empty p shells aren't projected on, so their neighbours' counts and shares take in part of that weight.", "The empty d shell of Sr is projected on for the shares, and not for the counts.", "The d shell of Sr is wide enough to take in part of the neighbours' states, so its weight at the Fermi level can be too high.", "These states are calculated without spin–orbit coupling, which would split In 5p and Sn 5p.", "The remaining notes are on the crystal's structure and ground state.", "r²SCAN puts grey tin, the reference for Sn, about 0.1 eV per atom too far below white tin, the metal (against the real difference in Mehl et al., arXiv:2010.07168). So a metal's formation energy can be about 0.1 eV too high for each Sn atom, as our fit to measured intermetallics also finds, with a wide scatter. That changes its energy above the hull only where elemental Sn is a competing phase."], "structure": {"cell": {"a": 11.763, "b": 4.684, "c": 7.838, "beta": 99.94}, "sites": [["Sr", "4i", 0.3831, 0, 0.6851], ["In", "2a", 0, 0, 0], ["In", "4i", 0.3069, 0, 0.1251], ["Sn", "4i", 0.098, 0, 0.6371]], "relaxed_in": "r²SCAN", "starting_structure": "a calculated one from the Alexandria database"}, "values": {"filled_shells": {"In 5s": {"electrons_per_atom": 1.4, "centre_eV": -4.81, "lower_mark_eV": -7.9, "upper_mark_eV": -1.1}, "In 5p": {"electrons_per_atom": 2.0, "centre_eV": -2.6, "lower_mark_eV": -7.2, "upper_mark_eV": -0.4}, "Sn 5s": {"electrons_per_atom": 1.5, "centre_eV": -7.18, "lower_mark_eV": -9.0, "upper_mark_eV": -3.2}, "Sn 5p": {"electrons_per_atom": 3.2, "centre_eV": -2.2, "lower_mark_eV": -5.8, "upper_mark_eV": -0.4}}, "states_at_the_fermi_level_per_eV_per_atom": 0.48, "mean_states_per_eV_per_atom_in_ranges_from_the_fermi_level": {"−1.5 to 0 eV": 0.54, "−0.3 to 0 eV": 0.55, "0 to 0.3 eV": 0.44, "0 to 1.5 eV": 0.42}, "shares_at_the_fermi_level_percent": {"Sn 5p": 29, "In 5p": 27, "Sr 4d": 27, "In 5s": 11, "Sn 5s": 2, "the rest": 4}, "states_at_the_fermi_level_per_eV_per_atom_of_its_element": {"Sr 4d": 0.45, "In 5s": 0.12, "In 5p": 0.3, "Sn 5s": 0.041, "Sn 5p": 0.48}}, "ground_state": {"method": "r²SCAN", "program": "our DFT code", "energy_above_hull_meV_per_atom": 97, "magnetic_order": "none"}, "notes_on_the_results": {"notes": ["Within 1.5 eV of the Fermi level the density of states, per eV and atom and averaged over about 0.1 eV, is highest (0.67) at the lower end of that range. Within 1.5 eV of the Fermi level it is lowest (0.37) at +0.40 eV.", "The remaining notes are on the crystal's structure and ground state.", "Another structure of this formula, one from Alexandria in space group C2/m too but with its atoms arranged differently, lies 54 meV per atom below the crystal."]}, "run_times": {"this_property": ["Our DFT code, r²SCAN single point with density of states, 2 runs (7 atoms, 320 k-points, 2,025-point k-mesh for the density of states): 45 to 89 s each on 16 vCPUs (Intel Xeon).", "Of these, the runs added for the analysis of the shells (methods run: r²SCAN) used 24 vCPU-minutes.", "Of these, the runs added for the analysis of the Fermi level (methods run: r²SCAN) used 12 vCPU-minutes.", "A calculation may also rest on runs that weren't added for it."]}}